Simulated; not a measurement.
{"formula": "C4H3KN2O2S", "space_group": "P2/c", "property": "refractive index and optical absorption", "method": {"name": "r²SCAN+rVV10 by independent particles, moved to HSE06's gap, without excitons, local fields, phonons or spin–orbit coupling", "program": "dft", "known_error": "In our tests on 54 crystals with direct gaps over 1.2 eV, it missed the refractive index measured below the gap by 3% on average, while Abbe numbers were about a quarter too high, and absorption near the edge was often only half the measured."}, "notes": ["Local fields, which are strong in a molecule or a molecular ion, would lower the index most along its bonds, and can halve the birefringence, though they hardly changed a carbonate's.", "The remaining notes are on the crystal's structure and ground state.", "The gap in r²SCAN+rVV10 is typically 20 to 30% too narrow, by our tests."], "values": {"refractive_index_at_long_wavelengths": 1.85, "electronic_permittivity": 3.43, "refractive_index_at_589_nm": 1.91, "refractive_index_at_589_nm_by_polarisation": {"along b": 1.71, "at 36° from a": 1.96, "at 29° from c": 2.06}, "birefringence_at_long_wavelengths": 0.31, "birefringence_at_589_nm": 0.353, "abbe_number": 18, "onset_of_direct_absorption_at_1_per_μm_eV": 4.13, "onset_above_band_gap_eV": 0.0, "onset_of_direct_absorption_at_10_per_μm_eV": 4.2, "direct_absorption_at_589_nm_per_μm": 0, "efficiency_of_an_ideal_solar_cell_0.5_μm_thick_by_direct_absorption_percent": 0.0}, "structure": {"cell": {"a": 11.184, "b": 3.77, "c": 14.458, "beta": 97.35}, "sites": [["K", "2e", 0, 0.0691, 0.25], ["K", "2f", 0.5, 0.6206, 0.25], ["C", "4g", 0.1452, 0.4379, 0.4237], ["C", "4g", 0.247, 0.3962, 0.3778], ["C", "4g", 0.2504, 0.1456, 0.5599], ["C", "4g", 0.3505, 0.2278, 0.4216], ["O", "4g", 0.0473, 0.4202, 0.889], ["O", "4g", 0.4462, 0.1712, 0.3863], ["N", "4g", 0.1521, 0.3049, 0.5143], ["N", "4g", 0.3468, 0.1139, 0.513], ["H", "4g", 0.0783, 0.3427, 0.5496], ["H", "4g", 0.2457, 0.5027, 0.3082], ["H", "4g", 0.4232, -0.0058, 0.5475], ["S", "4g", 0.2541, -0.0117, 0.6693]], "relaxed_in": "r²SCAN+rVV10", "starting_structure": "a measured one from the Crystallography Open Database"}, "ground_state": {"method": "r²SCAN+rVV10", "program": "dft", "energy_above_hull_meV_per_atom": 85, "magnetic_order": "none"}, "notes_on_the_results": {"notes": ["Every transition is moved up by 0.75 eV, which makes the least direct gap 4.13 eV, as in HSE06. That is also its band gap.", "The transition across r²SCAN+rVV10's least direct gap, at Γ, is weak: its Kane energy 2|p|²/m is 0.90 eV, as a mean over polarisations. The first transition at that point whose mean Kane energy is 1 eV or more lies 0.14 eV higher. But absorption is strong just above that gap, so the transition across the least direct gap doesn't describe the edge.", "Some polarisation reaches 1 per μm at 4.13 eV, and at 4.26 eV all of them do, a spread of 0.13 eV. The first polarisation lies at 15° from c and the last nearly perpendicular to the bc plane, 83° apart.", "Up to 11 eV, the mean ε₂, smoothed, has 5 peaks, of which the lowest in energy and the most prominent are 3.2 at 4.7 eV, 3.8 at 5.4 eV, 3.2 at 6.3 eV and 2.4 at 7.0 eV.", "The onsets share the error of HSE06's gap. In our tests on crystals other than halides to which it gave 4 to 6 eV, HSE06 missed 14 measured band gaps by 0.4 eV on average, nearly always too narrow, and 28 edges of absorption by as much, either way."]}, "run_times": {"this_property": ["HSE06 single point with band energies (52 atoms, 15 k-points, bands at 7 k-points): 51 s on 16 vCPUs (AMD EPYC).", "r²SCAN+rVV10 single point with independent-particle optics, 2 runs (52 atoms, 30 k-points): 28 s (1 k-point for the optics, 76 empty bands) and 7.2 min (138 empty bands) on 16 vCPUs (AMD EPYC).", "Together these used 2.3 vCPU-hours."]}}